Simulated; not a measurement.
{"formula": "Sr2Pd3Ge5", "space_group": "Ibam", "property": "plasma frequency and Fermi velocity", "method": {"name": "r²SCAN", "program": "The DFT code and BoltzTraP2 26.3.1", "known_error": "In our tests on 28 metals, its plasma frequencies missed the measured ones by 13% in the median and were mostly too high, most of all in the magnets Fe and FeSn, at 1.7 and 2.6 times the measured."}, "notes": ["BoltzTraP2 interpolated the bands from 1718 irreducible k-points. The sums over the Fermi surface are at 300 K, without spin–orbit coupling. The plasma frequency is Drude's, unscreened. All electrons are taken to have one mean free path λ, which isn't calculated. Correlations that make electrons heavier are left out."], "values": {"plasma_frequency_eV": 3.43, "rms_fermi_velocity_1e5_m_per_s": 4.98, "resistivity_times_mean_free_path_1e-16_ohm_m2": 22.3, "lowest_plasma_frequency_eV": 3.11, "highest_plasma_frequency_eV": 3.73, "resistivity_times_mean_free_path_along_best_axis_1e-16_ohm_m2": 19.1, "resistivity_times_mean_free_path_along_worst_axis_1e-16_ohm_m2": 26.8}, "structure": {"cell": {"a": 10.42, "b": 12.361, "c": 6.17}, "sites": [["Sr", "8j", 0.2354, 0.3702, 0], ["Pd", "4a", 0, 0, 0.25], ["Pd", "8j", 0.1118, 0.6365, 0], ["Ge", "4b", 0.5, 0, 0.25], ["Ge", "8g", 0, 0.2299, 0.25], ["Ge", "8j", 0.1492, 0.1084, 0]], "relaxed_in": "r²SCAN", "starting_structure": "a calculated one from the Alexandria database"}, "ground_state": {"method": "r²SCAN", "program": "dft", "energy_above_hull_meV_per_atom": 2, "magnetic_order": "none"}, "notes_on_the_results": {"notes": ["The plasma frequency is 3.73 eV along c, 3.42 along b and 3.11 along a, with a root mean square of 3.43. On their own k-mesh, these sums have 0.36 states per eV and atom at the Fermi level.", "The resistivity times λ is 19.1 × 10⁻¹⁶ Ω m² along c, 22.3 along b and 26.8 along a, with a harmonic mean of 22.3."]}, "run_times": {"this_property": ["r²SCAN single point with band energies, 10 runs (20 atoms, 144 k-points): from 14 s (bands at 51 k-points) to 1.8 min (bands at 698 k-points) on 16 vCPUs (AMD EPYC), summing to 10 min.", "BoltzTraP2, band interpolation and Boltzmann transport, 5 runs (20 atoms): from 2 s (8 bands, 51 irreducible k-points) to 15 s (8 bands, 1,718 irreducible k-points) on 4 vCPUs (Intel Xeon), summing to 28 s.", "Together these used 2.7 vCPU-hours."]}}